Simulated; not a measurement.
{"formula": "CuNiSbS3", "space_group": "P2_12_12_1", "property": "Raman spectrum", "method": {"name": "harmonic modes at Γ, from force constants, Born charges and Raman tensors by perturbation theory in r²SCAN, with Placzek's formula for a powder's areas at 532 nm and 300 K, off resonance", "program": "The DFT code, with our own scripts for the modes, their symmetries and their areas", "known_error": "In our tests on 40 insulators, half of 110 measured Raman lines were met within 1.4%, and nine in ten within 7%."}, "notes": ["Strongest means of largest area. Widths aren't calculated, and a narrow line may stand taller.", "Only a few kinds of bond are examined in naming a mode's motion, so it may also stretch others.", "Polar modes are given at their transverse frequencies, with only the Raman area that is scattered within about 15 cm⁻¹ of those. Their longitudinal and oblique waves scatter at other frequencies, and are left out of the lines, the total and the shares.", "Copper's filled 3d levels lie too high in r²SCAN, which often makes the gap far too narrow, so the electrons' response may be several times too large.", "Stability away from Γ wasn't calculated.", "The values leave out spin–orbit coupling.", "The remaining notes are on the crystal's structure and ground state.", "r²SCAN puts Cu's and Ag's filled d levels too high, so such a compound's gap is typically 0.6 to 1.1 eV too narrow, and can close."], "caution": "Some of these results are doubtful; see the notes after them.", "values": {"lines_allowed_by_symmetry": 69, "strongest_line_cm-1": null, "strongest_line_percent_of_area": null, "strongest_line_efficiency_1e-9_per_cm_per_sr": null, "total_efficiency_1e-9_per_cm_per_sr": null, "lines": [{"frequency_cm-1": 42, "symmetry": "A", "area_percent_of_strongest": null, "kinetic_energy_and_motion": "Sb 45%, S 24%, Cu 18%"}, {"frequency_cm-1": 58, "symmetry": "B1", "area_percent_of_strongest": null, "kinetic_energy_and_motion": "Sb 45%, S 22%, Ni 21%"}, {"frequency_cm-1": 60, "symmetry": "B2", "area_percent_of_strongest": null, "kinetic_energy_and_motion": "Sb 70%"}, {"frequency_cm-1": 62, "symmetry": "A", "area_percent_of_strongest": null, "kinetic_energy_and_motion": "Sb 56%, Cu 21%"}, {"frequency_cm-1": 66, "symmetry": "B1", "area_percent_of_strongest": null, "kinetic_energy_and_motion": "Sb 45%, Cu 33%, S 19%"}, {"frequency_cm-1": 73, "symmetry": "B3", "area_percent_of_strongest": null, "kinetic_energy_and_motion": "Sb 51%, Cu 32%"}, {"frequency_cm-1": 81, "symmetry": "B3", "area_percent_of_strongest": null, "kinetic_energy_and_motion": "Cu 40%, Sb 31%, Ni 15%"}, {"frequency_cm-1": 84, "symmetry": "A", "area_percent_of_strongest": null, "kinetic_energy_and_motion": "Cu 51%, Sb 27%"}, {"frequency_cm-1": 85, "symmetry": "B2", "area_percent_of_strongest": null, "kinetic_energy_and_motion": "Sb 42%, Ni 29%, Cu 18%"}, {"frequency_cm-1": 86, "symmetry": "A", "area_percent_of_strongest": null, "kinetic_energy_and_motion": "Sb 40%, Ni 34%"}, {"frequency_cm-1": 88, "symmetry": "B1", "area_percent_of_strongest": null, "kinetic_energy_and_motion": "Sb 50%, Cu 26%, Ni 17%"}, {"frequency_cm-1": 91, "symmetry": "B3", "area_percent_of_strongest": null, "kinetic_energy_and_motion": "Cu 48%, Sb 24%, S 17%"}, {"frequency_cm-1": 93, "symmetry": "B1", "area_percent_of_strongest": null, "kinetic_energy_and_motion": "Cu 41%, Sb 40%, S 17%"}, {"frequency_cm-1": 98, "symmetry": "B3", "area_percent_of_strongest": null, "kinetic_energy_and_motion": "Sb 88%"}, {"frequency_cm-1": 101, "symmetry": "A", "area_percent_of_strongest": null, "kinetic_energy_and_motion": "Sb 33%, Cu 31%, Ni 27%"}, {"frequency_cm-1": 104, "symmetry": "B2", "area_percent_of_strongest": null, "kinetic_energy_and_motion": "Cu 50%, Ni 21%, Sb 15%"}, {"frequency_cm-1": 110, "symmetry": "B2", "area_percent_of_strongest": null, "kinetic_energy_and_motion": "Cu 60%, Sb 22%"}, {"frequency_cm-1": 110, "symmetry": "A", "area_percent_of_strongest": null, "kinetic_energy_and_motion": "Sb 41%, Cu 37%"}, {"frequency_cm-1": 117, "symmetry": "B2", "area_percent_of_strongest": null, "kinetic_energy_and_motion": "Cu 39%, Sb 24%, Ni 23%"}, {"frequency_cm-1": 120, "symmetry": "A", "area_percent_of_strongest": null, "kinetic_energy_and_motion": "Cu 60%, Sb 17%"}, {"frequency_cm-1": 128, "symmetry": "B2", "area_percent_of_strongest": null, "kinetic_energy_and_motion": "Sb 44%, Cu 31%"}, {"frequency_cm-1": 128, "symmetry": "B3", "area_percent_of_strongest": null, "kinetic_energy_and_motion": "Cu 63%, Sb 18%"}, {"frequency_cm-1": 128, "symmetry": "B1", "area_percent_of_strongest": null, "kinetic_energy_and_motion": "Cu 51%, Sb 23%, Ni 16%"}, {"frequency_cm-1": 139, "symmetry": "B3", "area_percent_of_strongest": null, "kinetic_energy_and_motion": "Ni 46%, Cu 41%"}, {"frequency_cm-1": 144, "symmetry": "B1", "area_percent_of_strongest": null, "kinetic_energy_and_motion": "Cu 48%, Ni 35%"}, {"frequency_cm-1": 148, "symmetry": "A", "area_percent_of_strongest": null, "kinetic_energy_and_motion": "Ni 49%, S 28%, Cu 19%"}, {"frequency_cm-1": 155, "symmetry": "B2", "area_percent_of_strongest": null, "kinetic_energy_and_motion": "Ni 43%, Cu 31%, S 19%"}, {"frequency_cm-1": 165, "symmetry": "B3", "area_percent_of_strongest": null, "kinetic_energy_and_motion": "Ni 53%, S 28%"}, {"frequency_cm-1": 178, "symmetry": "B1", "area_percent_of_strongest": null, "kinetic_energy_and_motion": "Ni 38%, Cu 28%, S 19%"}, {"frequency_cm-1": 189, "symmetry": "A", "area_percent_of_strongest": null, "kinetic_energy_and_motion": "Ni 47%, S 34%, Sb 15%"}, {"frequency_cm-1": 193, "symmetry": "B2", "area_percent_of_strongest": null, "kinetic_energy_and_motion": "Ni 45%, S 29%, Sb 17%"}, {"frequency_cm-1": 222, "symmetry": "B3", "area_percent_of_strongest": null, "kinetic_energy_and_motion": "Ni 64%, S 19%"}, {"frequency_cm-1": 223, "symmetry": "B1", "area_percent_of_strongest": null, "kinetic_energy_and_motion": "Ni 60%, S 23%"}, {"frequency_cm-1": 231, "symmetry": "B2", "area_percent_of_strongest": null, "kinetic_energy_and_motion": "S 75%"}, {"frequency_cm-1": 231, "symmetry": "B3", "area_percent_of_strongest": null, "kinetic_energy_and_motion": "S 80%"}, {"frequency_cm-1": 234, "symmetry": "B1", "area_percent_of_strongest": null, "kinetic_energy_and_motion": "S 67%, Cu 20%; stretches Cu–S"}, {"frequency_cm-1": 243, "symmetry": "A", "area_percent_of_strongest": null, "kinetic_energy_and_motion": "S 74%, Cu 15%; stretches Cu–S"}, {"frequency_cm-1": 269, "symmetry": "A", "area_percent_of_strongest": null, "kinetic_energy_and_motion": "S 85%; stretches Cu–S"}, {"frequency_cm-1": 272, "symmetry": "B1", "area_percent_of_strongest": null, "kinetic_energy_and_motion": "S 83%; stretches Cu–S"}, {"frequency_cm-1": 273, "symmetry": "B2", "area_percent_of_strongest": null, "kinetic_energy_and_motion": "S 84%; stretches Cu–S"}, {"frequency_cm-1": 278, "symmetry": "B2", "area_percent_of_strongest": null, "kinetic_energy_and_motion": "S 91%"}, {"frequency_cm-1": 283, "symmetry": "B3", "area_percent_of_strongest": null, "kinetic_energy_and_motion": "S 82%; stretches Cu–S"}, {"frequency_cm-1": 286, "symmetry": "A", "area_percent_of_strongest": null, "kinetic_energy_and_motion": "S 93%"}, {"frequency_cm-1": 288, "symmetry": "B3", "area_percent_of_strongest": null, "kinetic_energy_and_motion": "S 87%"}, {"frequency_cm-1": 293, "symmetry": "B1", "area_percent_of_strongest": null, "kinetic_energy_and_motion": "S 94%"}, {"frequency_cm-1": 293, "symmetry": "B3", "area_percent_of_strongest": null, "kinetic_energy_and_motion": "S 92%"}, {"frequency_cm-1": 295, "symmetry": "B2", "area_percent_of_strongest": null, "kinetic_energy_and_motion": "S 95%; stretches Ni–S and Cu–S"}, {"frequency_cm-1": 295, "symmetry": "A", "area_percent_of_strongest": null, "kinetic_energy_and_motion": "S 86%; stretches Cu–S"}, {"frequency_cm-1": 296, "symmetry": "B1", "area_percent_of_strongest": null, "kinetic_energy_and_motion": "S 95%; stretches Ni–S"}, {"frequency_cm-1": 307, "symmetry": "A", "area_percent_of_strongest": null, "kinetic_energy_and_motion": "S 87%"}, {"frequency_cm-1": 308, "symmetry": "B2", "area_percent_of_strongest": null, "kinetic_energy_and_motion": "S 86%"}, {"frequency_cm-1": 310, "symmetry": "B3", "area_percent_of_strongest": null, "kinetic_energy_and_motion": "S 91%"}, {"frequency_cm-1": 317, "symmetry": "B1", "area_percent_of_strongest": null, "kinetic_energy_and_motion": "S 87%"}, {"frequency_cm-1": 323, "symmetry": "A", "area_percent_of_strongest": null, "kinetic_energy_and_motion": "S 92%"}, {"frequency_cm-1": 325, "symmetry": "B2", "area_percent_of_strongest": null, "kinetic_energy_and_motion": "S 95%"}, {"frequency_cm-1": 326, "symmetry": "B3", "area_percent_of_strongest": null, "kinetic_energy_and_motion": "S 96%; stretches Ni–S"}, {"frequency_cm-1": 331, "symmetry": "B1", "area_percent_of_strongest": null, "kinetic_energy_and_motion": "S 85%; stretches Ni–S"}, {"frequency_cm-1": 331, "symmetry": "A", "area_percent_of_strongest": null, "kinetic_energy_and_motion": "S 71%, Ni 27%; stretches Ni–S"}, {"frequency_cm-1": 334, "symmetry": "B1", "area_percent_of_strongest": null, "kinetic_energy_and_motion": "S 75%, Ni 22%; stretches Ni–S"}, {"frequency_cm-1": 338, "symmetry": "B3", "area_percent_of_strongest": null, "kinetic_energy_and_motion": "S 73%, Ni 24%"}, {"frequency_cm-1": 339, "symmetry": "B2", "area_percent_of_strongest": null, "kinetic_energy_and_motion": "S 69%, Ni 28%; stretches Ni–S"}, {"frequency_cm-1": 351, "symmetry": "B3", "area_percent_of_strongest": null, "kinetic_energy_and_motion": "S 85%; stretches Ni–S and Cu–S"}, {"frequency_cm-1": 351, "symmetry": "B1", "area_percent_of_strongest": null, "kinetic_energy_and_motion": "S 83%"}, {"frequency_cm-1": 352, "symmetry": "B2", "area_percent_of_strongest": null, "kinetic_energy_and_motion": "S 90%"}, {"frequency_cm-1": 356, "symmetry": "B1", "area_percent_of_strongest": null, "kinetic_energy_and_motion": "S 78%, Ni 20%; stretches Ni–S and Cu–S"}, {"frequency_cm-1": 359, "symmetry": "B3", "area_percent_of_strongest": null, "kinetic_energy_and_motion": "S 71%, Ni 28%; stretches Ni–S"}, {"frequency_cm-1": 360, "symmetry": "A", "area_percent_of_strongest": null, "kinetic_energy_and_motion": "S 71%, Ni 28%; stretches Ni–S"}, {"frequency_cm-1": 362, "symmetry": "B2", "area_percent_of_strongest": null, "kinetic_energy_and_motion": "S 60%, Ni 39%; stretches Ni–S"}, {"frequency_cm-1": 362, "symmetry": "A", "area_percent_of_strongest": null, "kinetic_energy_and_motion": "S 79%, Ni 19%; stretches Ni–S"}], "optical_modes_by_where_symmetry_allows_them": {"Raman": "18A", "Raman and infrared": "17B1 + 17B2 + 17B3"}, "mean_electronic_permittivity": 18.36}, "structure": {"cell": {"a": 4.907, "b": 7.44, "c": 12.326}, "sites": [["Cu", "4a", 0.0201, 0.1209, 0.4366], ["Ni", "4a", 0.0081, 0.6291, 0.7488], ["Sb", "4a", 0.0458, 0.1275, 0.1331], ["S", "4a", 0.2146, 0.1253, 0.9094], ["S", "4a", 0.223, 0.6296, 0.9075], ["S", "4a", 0.2191, 0.3768, 0.7045]], "relaxed_in": "r²SCAN", "starting_structure": "a calculated one from the Materials Project"}, "ground_state": {"method": "r²SCAN", "program": "dft", "energy_above_hull_meV_per_atom": 0, "magnetic_order": "none"}, "notes_on_the_results": {"notes": ["In r²SCAN the least direct gap is only 0.50 eV, under our limit of 0.7 eV, below which a response of third order depends strongly on the gap, and may not be converged. So the lines' areas are unsettled, and nothing that rests on them counts as a value.", "Its lines under 50 cm⁻¹ aren't counted among the strongest, in the shares or in the efficiencies. They lie close to the laser's own line, and their areas go nearly as the inverse square of an unsure frequency. As calculated, and in percent of the strongest line above 50 cm⁻¹, the area is 2 at 42 cm⁻¹.", "By the unsettled areas, the line of largest area above 50 cm⁻¹, at 62 cm⁻¹ and of symmetry A, has an efficiency of 50387 × 10⁻⁹ per cm and steradian, and 15% of the area of all the transverse lines above 50 cm⁻¹. Together, they have 341483 × 10⁻⁹ per cm and steradian.", "The line at 101 cm⁻¹ is 86% as strong as the strongest, so a small error could make them change places.", "A spectrum might not resolve the strongest and the line at 60.2 cm⁻¹. As one line, they would have an efficiency of 65526 × 10⁻⁹ per cm and steradian, but only vibrations that symmetry makes equal count as one line here.", "In the vibration at 62 cm⁻¹, with the largest move of an atom taken as 0.1 Å, the first-order changes of length include 0.00 to +0.02 Å for Ni–S (2.21 to 2.24 Å long, and changing most at 2.24) and −0.01 to +0.06 Å for Sb–S (2.51 to 2.88 Å long, and changing most at 2.88).", "With a least direct gap of only 0.50 eV in r²SCAN, the Raman strengths are rough, and in our test a gap of 1.2 eV gave ZnO the wrong strongest line. They grow fast as a gap narrows, so any error in the gap shows in them, and a laser of 2.33 eV that is near the real gap, or above it, gives other strengths, by resonance."]}, "run_times": {"this_property": ["r²SCAN DFPT Γ-point phonons, permittivity and Born charges with their ground state (24 atoms, 108 k-points, further k-points of its own for the field's response): 13 min on 16 vCPUs (Intel Xeon).", "r²SCAN DFPT Raman tensors and χ⁽²⁾ with their ground state (24 atoms, 30 k-points, 385-point k-mesh for the density and further k-points of its own for the field's response): 37 min on 16 vCPUs (Intel Xeon).", "Together these used 13 vCPU-hours."]}}